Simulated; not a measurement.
{"formula": "Sr3Ga2", "space_group": "I4/mmm", "property": "one free layer's structure and bands, and the energy to peel it off the crystal", "method": {"name": "r²SCAN+rVV10", "program": "dft", "known_error": "In our tests its exfoliation energies lay within the wide scatter of measurements for three crystals and 35% under the one measurement for a fourth, and of gapless layers only graphene has been compared, whose work function it put 0.3 eV too low."}, "notes": ["The layer's values leave out spin–orbit coupling.", "The layer was relaxed with about 14 Å of vacuum between its images, keeping its symmetry, and wasn't tested for distortions or unstable vibrations. Its cell is converged to about 0.3% by its stress, with any steps made between relaxations in fixed cells.", "The space group and the ground state are the bulk crystal's, as are the sizes of the errors in the later notes, though their warnings about the method hold for the layer too."], "caution": "Some of these results are doubtful; see the notes after them.", "values": {"exfoliation_energy_meV_per_Å2": 48.4, "exfoliation_energy_meV_per_atom": 147, "layer_band_gap_eV": 0.0, "layer_states_at_fermi_level_per_eV_per_atom": 0.57, "layer_work_function_eV": 2.9, "layer_magnetic_order": null, "layer_thickness_between_outermost_nuclei_Å": 7.53, "layer_strain_when_freed_percent": {"least": -0.7, "greatest": -0.4}, "layer_spacing_in_the_crystal_Å": 11.1, "shortest_contact_between_layers_Å": 4.48}, "structure": {"free_layer": {"layer_group_in_its_standard_setting": "p4/mmm", "cell": {"a": 3.875, "b": 3.875, "gamma": 90.0}, "columns": ["element", "x", "y", "height_Å"], "atoms": [["Sr", 0.0, 0.0, -3.766], ["Sr", 0.0, 0.0, 0.0], ["Sr", 0.0, 0.0, 3.766], ["Ga", 0.5, 0.5, -2.052], ["Ga", 0.5, 0.5, 2.052]], "relaxed_in": "r²SCAN+rVV10"}, "bulk_crystal": {"cell": {"a": 3.896, "c": 22.191}, "sites": [["Sr", "2a", 0, 0, 0], ["Sr", "4e", 0, 0, 0.1705], ["Ga", "4e", 0, 0, 0.4113]], "relaxed_in": "r²SCAN+rVV10", "starting_structure": "a calculated one from the Alexandria database"}}, "ground_state": {"method": "r²SCAN+rVV10", "program": "dft", "energy_above_hull_meV_per_atom": 68, "magnetic_order": "antiferromagnetic"}, "notes_on_the_results": {"notes": ["Those differ slightly, which adds to the error of any difference between the runs, and can by itself fail a check.", "The crystal's moments died in the free layer, and its values are without them. But its runs passed through a lower state on the way, so it may well be magnetic, and no order is given.", "The shortest contact between the crystal's layers is Sr–Sr, which may be partly a chemical bond, unlike those in the van der Waals crystals of our tests.", "The remaining notes are on the crystal's structure and ground state.", "Another structure of this formula, one built by analogy with a form of Eu₃Ga₂, in space group C2/c, lies 48 meV per atom below the crystal.", "Only some starts reach its moments, and DFT often gives such a metal moments that the real one lacks, so this one's may not be real."]}, "run_times": {"this_property": ["r²SCAN+rVV10 single point, 2 runs (10 atoms, 600 k-points, spin-polarised): 39 to 45 s each on 16 vCPUs (AMD EPYC).", "r²SCAN+rVV10 single point, 2 runs (10 atoms, 100 k-points, spin-polarised, cell with vacuum): 52 to 82 s each on 16 vCPUs (AMD EPYC).", "r²SCAN+rVV10 single point (5 atoms, 196 k-points, cell with vacuum): 22 s on 4 vCPUs (Intel Xeon).", "r²SCAN+rVV10 relaxation in a fixed cell, 6 runs (10 atoms, 100 k-points, spin-polarised, cell with vacuum): from 87 s (3 steps) to 3.6 min (4 steps) on 16 vCPUs, summing to 12 min.", "r²SCAN+rVV10 single point with band energies (5 atoms, 196 k-points, bands at 96 k-points, cell with vacuum): 11 s on 16 vCPUs (AMD EPYC).", "Together these used 4.2 vCPU-hours."]}}